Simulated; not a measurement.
{"what": "The least recoil energy that knocks Cl off a surface, as in sputtering and in the ion step of plasma atomic layer etching", "surface": "chlorinated monoclinic HfO₂(-111), with 2.3 terminal Cl and 6.9 bridging Cl per nm²", "kick": "It's given to the Cl atom, 25° from the outward normal, towards one azimuth that was drawn at random from those with no atom straight ahead.", "series": "Other records change the material, its ending, the modifier, its coverage, the kicked atoms or the angle.", "method": "Born–Oppenheimer molecular dynamics in plane-wave PAW DFT, with r²SCAN in VASP, a cutoff of 400 eV and no dipole correction. It has Γ alone, Gaussian smearing of 0.08 eV, whose free energy it follows, and the PAW files Cl, Hf_pv and O.", "search": "The kicked atoms are given one common velocity, and the rest start still, at 0 K. Velocity Verlet moves them on VASP's forces, with no thermostat and a time step that keeps each move under about 0.1 Å. As bonds stretch, the electrons are solved again from spin-polarised starts, and a lower state is taken. A trial near the threshold then goes back to about where that state became the lower. The energy that it still gains is added to the outward motion of the kicked atoms and their ligands. A trial ends once the leading atom has turned back, or has come clear, with whatever it carries, by 2.5 Å more than the covalent radii's sum and at least 4 Å, or by 0.8 Å less once it's over the whole slab and pulled by under 0.2 eV/Å. One that does neither in 1.6 ps or 700 steps, or that nears the slab's next image, counts as not leaving. One that is clear counts as leaving if it has energy to spare. That is its kinetic energy along the normal, less the binding that remains and the numerical drift of the total energy, of which a hot molecule, or one with atoms that weren't kicked, is charged only its rise's share. The binding comes from the slab and the fragment calculated apart, each neutral and as it stands. Kicks are tried until one that takes it off and one that doesn't lie within 6%. That assumes that a stronger kick never does less, which can fail where the atom runs into others or can take them with it. Where that seemed likely, a weaker kick was tried too.", "limits": "This is one site and one direction, and counts only the first flight. What leaves is taken to be neutral, and the electrons stay in their lowest state that was found. Their total spin is free to change, which a real flight may be too quick for, and would then cost more. There are no vibrations, which would spread the threshold, and no spin–orbit coupling, which would lower it for a heavy open-shell atom. It isn't the ion energy at which sputtering begins, since an ion passes on only part of its energy, and that has to be turned outwards.", "check_against_measurements": "Three thresholds in r²SCAN were checked against electron-beam damage. A threshold's largest part is the energy to free an atom, which was checked by 24 elements' cohesive energies, without zero-point or spin–orbit terms. In r²SCAN those are a mean of 0.36 eV (6%) off, and the differences between elements 0.51 eV (25%), of which 94% have the right sign. The three thresholds meet the marks that were set beforehand, and those differences miss theirs, of 20%. Neither check has a surface of this sort, so it's unchecked.", "slab": "Hf₃₆Cl₂₄O₆₀, over 131 Å². The slab was cut from the bulk crystal, with 3 trilayers, of which the lowest is held. Some of the top layer's O were each exchanged for two Cl, at places that were sought with the learned potential PET-MAD and ranked in r²SCAN+rVV10. Its back has the same ending, which is held too. Its Cl are crowded, as close as about 3 Å, so taking one off also releases strain. Its lattice is r²SCAN+rVV10's, from our DFT code. Its free atoms were relaxed in r²SCAN in VASP, to a largest force of 0.03 eV/Å.", "threshold_in_r²SCAN": {"eV": 5.85, "between_eV": [5.773, 6.091], "found": "where the spare energy vanishes, by interpolation", "the_Cl_leaves_just_above_it_as": "Cl", "ratio_to_the_frozen_removal_energy": 1.11, "note": "After a kick of 5.773 eV, Cl comes clear, but too slowly along the normal to get away. It then still has 0.8 eV of sideways motion, and wasn't followed further, so it might bounce off, and a kick under this threshold remove it in the end."}, "doubts": ["Some of these results are doubtful; see the notes after them."], "the_kicked_atoms": {"about": "In r²SCAN, before the kick. Bonds are judged by distance, up to 1.25 times the covalent radii's sum, but none is counted between a compound's cations, and only one for an H on a non-metal. Bader's charges scatter by about 0.1 e between like atoms.", "kicked_mass_Da": 35.5, "depth_of_the_Cl_under_the_highest_atom_Å": 0.0, "bonds_to_the_rest_Å": {"Cl–Hf": [2.42]}, "Bader_charges_e": {"the_kicked_Cl": -0.66, "mean_of_the_atoms_that_hold_it": {"Hf": 2.57}}, "the_slab's_gap_on_these_k_points_eV": 3.66}, "frozen_removal_energy": {"about": "The energy to take the kicked atoms far away with every atom frozen, theirs and the slab's, as single points on the r²SCAN structure. The slab and the free atoms are each neutral, and each the lowest that a few starting spins led to. The other methods start from r²SCAN's electronic states, and only rVV10 has long-range dispersion. Nothing relaxes, so it's more than a desorption energy.", "eV": {"r²SCAN": 5.28, "r²SCAN+rVV10": 5.44, "PBEsol": 5.28, "RPBE": 4.73, "HSE06": 5.23}, "the_methods": "agree that it costs energy", "spread_eV": 0.71, "spread_%_of_r²SCAN's": 13.4, "moments_in_r²SCAN_μB": {"free Cl": 1, "the slab that is left": 0.99}}, "trials_in_r²SCAN": [{"kick_eV": 5.773, "outcome": "Cl comes clear, but would fall back", "after_fs": 100, "steps_calculated": 44, "highest_rise_Å": 3.26, "kinetic_energy_along_the_normal_eV": 0.96, "binding_that_remains_eV": 0.96, "spare_eV": -0.05, "gained_by_changes_of_spin_state_eV": 0.02, "drift_of_the_total_energy_%_of_the_kick": 0.8}, {"kick_eV": 6.091, "outcome": "Cl leaves", "after_fs": 92, "steps_calculated": 43, "highest_rise_Å": 3.23, "kinetic_energy_along_the_normal_eV": 1.21, "binding_that_remains_eV": 1.0, "spare_eV": 0.16, "gained_by_changes_of_spin_state_eV": 0.02, "drift_of_the_total_energy_%_of_the_kick": 0.8}, {"kick_eV": 6.752, "outcome": "Cl leaves", "after_fs": 79, "steps_calculated": 41, "highest_rise_Å": 3.14, "kinetic_energy_along_the_normal_eV": 1.76, "binding_that_remains_eV": 1.09, "spare_eV": 0.62, "gained_by_changes_of_spin_state_eV": 0.02, "drift_of_the_total_energy_%_of_the_kick": 0.8}, {"kick_eV": 8.483, "outcome": "Cl leaves", "after_fs": 62, "steps_calculated": 39, "highest_rise_Å": 3.06, "kinetic_energy_along_the_normal_eV": 3.16, "binding_that_remains_eV": 1.18, "spare_eV": 1.94, "gained_by_changes_of_spin_state_eV": 0.02, "drift_of_the_total_energy_%_of_the_kick": 0.6}], "the_slowest_flight_that_left": {"about": "In r²SCAN, after the kick of 6.091 eV. The rise, the kinetic energy and the pull are along the normal, for the centre of mass of the kicked atoms with any ligands that hung on them, less any that have broken away. Their moment is that within the PAW spheres, which hold only part of it.", "columns": ["fs", "rise_Å", "kinetic_energy_eV", "the_cell's_potential_energy_eV", "pull_back_eV_per_Å", "moment_μB"], "rows": [[10.93, 0.55, 4.19, 0.85, 2.09, 0.0], [21.52, 1.03, 3.24, 1.84, 1.81, 0.0], [35.42, 1.57, 2.39, 2.72, 1.33, 0.0], [48.72, 2.02, 1.87, 3.25, 0.99, 0.0], [65.76, 2.53, 1.47, 3.61, 0.59, 0.0], [83.97, 3.02, 1.27, 3.7, 0.33, 0.26]], "hardest_pull_eV_per_Å": 2.09, "at_a_rise_of_Å": 0.63, "as_Cl_comes_clear": {"angle_from_the_normal_deg": 39, "kinetic_energy_of_its_sideways_motion_eV": 0.82, "kinetic_energy_of_the_slab_eV": 0.39, "largest_move_of_an_atom_of_the_slab_Å": 0.41}}, "least_energy_of_a_particle_that_could_give_the_kick": {"about": "By the kinematics of one elastic head-on collision, from the r²SCAN threshold. They hold only for one direct hit from behind the atom, as by an electron that has crossed a thin foil, and aren't thresholds for a plasma's ions.", "an_ion_eV": {"He": 16.0, "Ne": 6.32, "Ar": 5.87, "Kr": 7.0, "Xe": 8.73}, "an_electron_keV": 87.0}, "tests_of_the_method": {"The frozen removal energy in r²SCAN on a shifted 2×2 mesh": {"eV": 5.27, "difference_eV": 0.0, "difference_%": -0.1}}, "structure": {"about": "In Å, with atoms counted from 0.", "cell": [[11.87, 0.0, 0.0], [-4.945, 11.033, 0.0], [0.0, 0.0, 25.3]], "symbols": ["Cl", "Cl", "Cl", "Cl", "Cl", "Cl", "Cl", "Cl", "Cl", "Cl", "Cl", "Cl", "Hf", "Hf", "Hf", "O", "O", "O", "Hf", "Hf", "Hf", "O", "O", "O", "Hf", "Hf", "Hf", "O", "O", "O", "Hf", "Hf", "Hf", "O", "O", "O", "O", "O", "O", "O", "O", "O", "O", "O", "O", "O", "O", "O", "O", "O", "O", "Hf", "Hf", "Hf", "O", "O", "O", "Hf", "Hf", "Hf", "Hf", "Hf", "Hf", "O", "O", "O", "Hf", "Hf", "Hf", "O", "O", "O", "O", "O", "O", "O", "O", "O", "O", "O", "O", "O", "O", "O", "O", "O", "O", "Hf", "Hf", "Hf", "O", "O", "O", "Hf", "Hf", "Hf", "O", "O", "O", "Hf", "Hf", "Hf", "O", "O", "O", "Hf", "Hf", "Hf", "Cl", "Cl", "Cl", "Cl", "Cl", "Cl", "Cl", "Cl", "Cl", "Cl", "Cl", "Cl"], "positions": [[5.172, 9.465, 2.0], [4.512, 2.11, 2.0], [-1.092, 5.788, 2.001], [5.913, 6.187, 2.468], [-0.351, 2.509, 2.469], [0.31, 9.863, 2.469], [7.944, 3.608, 2.684], [-3.265, 10.963, 2.684], [2.34, 7.286, 2.684], [-3.322, 7.982, 2.99], [2.283, 4.305, 2.99], [7.888, 0.628, 2.99], [3.989, 6.012, 4.177], [9.594, 2.335, 4.177], [-1.616, 9.69, 4.177], [4.785, 4.146, 4.191], [10.39, 0.469, 4.192], [-0.821, 7.824, 4.192], [3.752, 2.41, 4.281], [4.412, 9.765, 4.281], [-1.853, 6.087, 4.281], [4.139, 0.48, 4.472], [4.799, 7.835, 4.473], [-1.466, 4.158, 4.473], [6.784, 7.429, 4.666], [0.519, 3.752, 4.666], [6.124, 0.074, 4.667], [2.44, 9.406, 4.759], [1.78, 2.051, 4.759], [8.045, 5.728, 4.76], [1.112, 7.775, 4.874], [6.717, 4.098, 4.874], [0.452, 0.42, 4.874], [0.29, 5.77, 5.122], [6.556, 9.447, 5.122], [5.896, 2.092, 5.122], [-0.585, 2.196, 5.509], [5.68, 5.873, 5.509], [0.076, 9.551, 5.509], [2.778, 6.569, 5.671], [8.383, 2.891, 5.671], [-2.828, 10.246, 5.671], [3.759, 2.913, 6.388], [4.419, 10.268, 6.388], [-1.846, 6.59, 6.388], [7.28, 7.544, 6.746], [1.015, 3.867, 6.746], [6.62, 0.189, 6.746], [0.235, 0.289, 6.978], [0.895, 7.644, 6.978], [6.5, 3.966, 6.978], [5.435, 2.033, 7.279], [6.095, 9.388, 7.279], [-0.17, 5.71, 7.279], [-1.411, 4.086, 7.462], [4.194, 0.408, 7.462], [4.854, 7.763, 7.463], [0.386, 9.67, 7.616], [5.991, 5.993, 7.616], [-0.275, 2.315, 7.616], [2.926, 7.151, 7.663], [8.531, 3.473, 7.663], [-2.679, 10.828, 7.663], [4.065, 5.369, 7.818], [-1.54, 9.046, 7.818], [9.67, 1.691, 7.818], [2.829, 3.737, 7.979], [8.434, 0.059, 7.979], [-2.776, 7.414, 7.979], [1.752, 1.819, 8.292], [8.017, 5.497, 8.292], [2.412, 9.174, 8.292], [-3.972, 9.262, 8.51], [1.633, 5.585, 8.51], [7.238, 1.907, 8.51], [4.501, 2.855, 8.872], [5.162, 10.21, 8.872], [-1.104, 6.532, 8.873], [0.526, 10.232, 9.638], [6.131, 6.555, 9.638], [-0.135, 2.877, 9.638], [-2.377, 10.934, 9.743], [8.834, 3.579, 9.744], [3.228, 7.256, 9.743], [-3.237, 7.356, 10.138], [2.368, 3.678, 10.138], [7.974, 0.001, 10.138], [2.203, 9.029, 10.4], [7.808, 5.352, 10.4], [1.543, 1.674, 10.4], [6.471, 3.735, 10.518], [0.866, 7.412, 10.519], [0.206, 0.057, 10.519], [-3.482, 9.379, 10.56], [2.123, 5.701, 10.559], [7.728, 2.024, 10.56], [4.098, 5.297, 10.821], [9.703, 1.619, 10.821], [-1.507, 8.975, 10.821], [4.493, 3.368, 10.985], [5.153, 10.723, 10.985], [-1.113, 7.045, 10.985], [3.465, 1.625, 11.084], [4.125, 8.98, 11.084], [-2.141, 5.302, 11.085], [-0.704, 10.792, 11.123], [4.901, 7.115, 11.123], [-1.364, 3.437, 11.123], [6.64, 8.822, 12.243], [0.375, 5.144, 12.243], [5.98, 1.467, 12.243], [0.315, 2.178, 12.59], [0.975, 9.534, 12.59], [6.58, 5.856, 12.59], [-2.61, 10.618, 12.807], [2.995, 6.941, 12.807], [8.6, 3.263, 12.808], [3.791, 3.652, 13.28], [-1.811, 7.33, 13.281], [4.452, 11.007, 13.28]], "held_atoms": [0, 1, 2, 3, 4, 5, 6, 7, 8, 9, 10, 11, 12, 13, 14, 15, 16, 17, 18, 19, 20, 21, 22, 23, 24, 25, 26, 27, 28, 29, 30, 31, 32, 33, 34, 35, 36, 37, 38, 39, 40, 41], "kicked_atoms": [118], "direction_of_the_kick": [-0.008, -0.423, 0.906], "moves_of_over_0.2_Å_by_the_end_of_the_trial_at_6.091_eV": {"O 98": [-0.07, -0.1, 0.39], "O 104": [-0.1, 0.08, 0.28], "Cl 109": [-0.09, 0.13, 0.13], "Cl 118": [0.17, -2.02, 3.23]}}, "notes_on_the_results": {"doubts": ["At 5.773 eV much binding remained where the trajectory stopped, 0.96 eV (17% of the kick). That usually means that the fragment still shares charge with the slab, which r²SCAN exaggerates. Any further loss to the slab is neglected.", "At 6.091 eV much binding remained where the trajectory stopped, 1.00 eV (16% of the kick). That usually means that the fragment still shares charge with the slab, which r²SCAN exaggerates. Any further loss to the slab is neglected."]}, "run_times": ["r²SCAN relaxation in VASP (120 atoms): 1,128 s on 32 vCPUs (AMD EPYC).", "single point in VASP (r²SCAN), 8 runs (119 to 120 atoms): 141 to 1,200 s each on 32 vCPUs (AMD EPYC, Intel Xeon).", "single points of a free atom or molecule in VASP, in several spin states (r²SCAN) (1 atoms): 31 s on 16 vCPUs (AMD EPYC).", "a leg of a r²SCAN trajectory in VASP, 7 runs (120 atoms): 1,631 to 5,780 s each on 32 vCPUs (AMD EPYC, Intel Xeon).", "single points in VASP (r²SCAN, r²SCAN+rVV10, PBEsol, RPBE), 2 runs (119 to 120 atoms): 327 to 871 s each on 32 vCPUs (AMD EPYC, Intel Xeon).", "single points of a free atom or molecule in VASP, in several spin states (r²SCAN, r²SCAN+rVV10, PBEsol, RPBE) (1 atoms): 41 s on 16 vCPUs (AMD EPYC).", "r²SCAN single point in VASP, with Bader's charges by critic2 (120 atoms): 164 s on 32 vCPUs (AMD EPYC).", "single points in VASP (r²SCAN, HSE06), 2 runs (119 to 120 atoms): 1,185 to 3,653 s each on 32 vCPUs (AMD EPYC).", "single points of a free atom or molecule in VASP, in several spin states (r²SCAN, HSE06) (1 atoms): 42 s on 16 vCPUs (Intel Xeon)."]}